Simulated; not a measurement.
{"formula": "K3SrAc2O6", "space_group": "C2/m", "property": "magnetic ground state among collinear orders", "method": {"name": "r²SCAN", "program": "dft", "known_error": "On oxides and halides that come out as metals without a U in our tests, it told rightly whether a magnet has a net moment or is an antiferromagnet in 25 of 44, and gave moments to 32 of 38 that have no magnetic order."}, "notes": ["The moments are spins alone, and a site's is that within a sphere whose radius is about 0.4 of its atom's shortest bond.", "A label such as O1 counts that element's sites, in the structure's order.", "The values with spin–orbit coupling rest on a further run, with no atom moved and the spins started along c. All the others leave it out.", "r²SCAN can give a metal moments that are too large, or that the real one lacks, and can choose the wrong order."], "caution": "Some of these results are doubtful; see the notes after them.", "structure": {"cell": {"a": 6.501, "b": 11.49, "c": 6.598, "beta": 108.24}, "sites": [["K", "2a", 0, 0, 0], ["K", "4g", 0, 0.3396, 0], ["Sr", "2d", 0, 0.5, 0.5], ["Ac", "4h", 0, 0.1643, 0.5], ["O", "4i", 0.2268, 0, 0.7021], ["O", "8j", 0.2426, 0.3312, 0.703]], "relaxed_in": "r²SCAN", "starting_structure": "a calculated one from the Alexandria database"}, "values": {"magnetic_order": "ferromagnetic", "kind_of_order_is_decided_in_this_method": false, "net_moment_μB_per_formula_unit": 1.0, "magnetisation_T": 0.05, "site_moments_μB": {"Ac": 0.03, "O1": 0.05, "O2": 0.21}, "spin_polarisation_at_fermi_level_percent": -100, "whole_band_gap_of_the_insulating_spin_eV": 4.24, "with_spin_orbit": {"sizes_of_spin_moments_μB": {"O": {"from": 0.03, "to": 0.17}}, "net_spin_moment_μB_per_formula_unit": 0.79}, "without_it_on_the_same_k_points": {"sizes_of_spin_moments_μB": {"O": {"from": 0.05, "to": 0.21}}, "net_spin_moment_μB_per_formula_unit": 1.0}, "list_of_orders": [{"order": "parallel spins", "energy_meV_per_magnetic_atom": 0}, {"order": "spins opposed in none of the O2–O2 pairs at 3.29 Å, none at 3.88 Å and all at 4.28 Å", "energy_meV_per_magnetic_atom": 0.8}, {"order": "spins opposed in none of the O2–O2 pairs at 3.29 Å, all at 3.88 Å and none at 4.28 Å", "energy_meV_per_magnetic_atom": 1.8}, {"order": "spins opposed in none of the O2–O2 pairs at 3.29 Å, all at 3.88 Å and all at 4.28 Å", "energy_meV_per_magnetic_atom": 2.7}, {"order": "spins opposed in all of the O2–O2 pairs at 3.29 Å, all at 3.88 Å and none at 4.28 Å", "energy_meV_per_magnetic_atom": 13.0}]}, "ground_state": {"method": "r²SCAN", "program": "dft", "energy_above_hull_meV_per_atom": 51}, "notes_on_the_results": {"notes": ["By their coarse meshes of k-points, the list's energies can be several meV off.", "The polarisation is averaged over about 0.1 eV, and is negative since it favours the minority spin.", "The magnetic order is undecided, since the lowest states are too close to rank with confidence. One of them has opposed spins and no net moment, and the values are for another.", "This is the lowest state found from 20 collinear starts. The list's distances and energies, per magnetic atom, are from rougher runs with fewer k-points, on the structure relaxed from parallel spins. With the full k-points, and relaxed only where that promised a gain, the best other state lies 0.8 meV per magnetic atom higher. The list leaves out further states, from +5.8 up. The atoms that count as magnetic here are 2/3 of the O.", "The ground state's Fermi level lies about 0.2 eV below a gap of about 3.8 eV, with 1 hole between them for every 12 atoms. It is a half-metal, with its gap in the majority spin. The crystal's carriers and moments are those of holes in its anions' p bands. A functional without exact exchange spreads such holes too far, and so can a hybrid on the same symmetric structure. A real crystal would probably trap them, on single anions or in bonds between two, and not be a magnetic metal."]}}